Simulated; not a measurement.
{"formula": "Rb2BaZn2O4", "space_group": "C2/m", "property": "electric field gradients and quadrupole couplings", "method": {"name": "r²SCAN", "program": "dft", "known_error": "In our tests on 74 crystals, 83 quadrupole couplings of various elements lay typically 10% from the measured ones, and within 25% four times in five, though small ones can be far off."}, "notes": ["The gradients are for atoms at rest. Vzz is the tensor's principal value of largest size. A coupling is the size of eQVzz/h, for the isotope's tabulated quadrupole moment Q (Stone, IAEA, INDC(NDS)-0833, 2021). A site's number counts its element's sites in the structure's order.", "The remaining notes are on the crystal's structure and ground state.", "The gap of an oxide of Zn, Cd, In or tetravalent Sn in r²SCAN is often half the real one."], "caution": "Some of these results are doubtful; see the notes after them.", "structure": {"cell": {"a": 12.771, "b": 3.766, "c": 9.623, "beta": 132.02}, "sites": [["Rb", "4i", 0.1572, 0, 0.7603], ["Ba", "2a", 0, 0, 0], ["Zn", "4i", 0.357, 0, 0.6286], ["O", "4i", 0.2316, 0, 0.3623], ["O", "4i", 0.4525, 0, 0.1482]], "relaxed_in": "r²SCAN", "starting_structure": "a calculated one from the Alexandria database"}, "values": {"sites": {"Rb": {"Vzz_1e21_V_per_m2": 8.86, "asymmetry": 0.73, "isotope": "87Rb", "quadrupole_coupling_size_MHz": 28.6, "highest_NQR_line_MHz": 15.5}, "Ba": {"Vzz_1e21_V_per_m2": 20.9, "asymmetry": 0.97, "isotope": "137Ba", "quadrupole_coupling_size_MHz": 119, "highest_NQR_line_MHz": 68.2}, "Zn": {"Vzz_1e21_V_per_m2": -12.7, "asymmetry": 0.27, "Vzz_axis": "at 16° to its shortest bond (to O)", "isotope": "67Zn", "quadrupole_coupling_size_MHz": 37.4, "highest_NQR_line_MHz": 11.1}, "O1": {"Vzz_1e21_V_per_m2": -3.19, "asymmetry": 0.06, "isotope": "17O", "quadrupole_coupling_size_MHz": 1.97, "highest_NQR_line_MHz": 0.592}, "O2": {"Vzz_1e21_V_per_m2": 8.06, "asymmetry": 0.22, "isotope": "17O", "quadrupole_coupling_size_MHz": 4.99, "highest_NQR_line_MHz": 1.48}}}, "ground_state": {"method": "r²SCAN", "program": "dft", "energy_above_hull_meV_per_atom": 41, "magnetic_order": "none"}, "notes_on_the_results": {"notes": ["Where the asymmetry is near 1, Vzz's sign and axis say little."]}, "run_times": {"this_property": ["r²SCAN single point with electric field gradients (9 atoms, 240 k-points): 21 s on 4 vCPUs (Intel Xeon)."]}}